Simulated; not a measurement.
{"formula": "CsYHgSe3", "space_group": "Cmcm", "property": "the gap in a hybrid made for molecules, with unscreened exchange at long range", "method": {"name": "a long-range corrected hybrid, starting from the crystal as relaxed in r²SCAN+rVV10", "program": "dft", "settings": {"hybrid": "CAM-B3LYP"}, "run_in": "CAM-B3LYP", "as_run": ["The DFT code calculated the crystal as relaxed in r²SCAN+rVV10, with no atom moved, in CAM-B3LYP, which has 19% exact exchange at short range and 65% at long range, with parameters fitted to molecules."], "in_general": "CAM-B3LYP (Yanai et al., 2004) and LC-ωPBE (Vydrov and Scuseria, 2006) lack a crystal's screening. Spin–orbit coupling and zero-point motion are left out. Allowing for those, in our tests CAM-B3LYP's gaps were 1 to 3 eV too wide in semiconductors and main-group oxides, and LC-ωPBE's 4 to 5, reaching 5 and 7 with partly filled d shells. CAM-B3LYP was within about 1 eV in alkali halides and alkaline-earth fluorides. The DFT code gives the levels and the moments. Our own scripts find the band edges, taking levels between the k-mesh's points from a like hybrid of shorter range."}, "notes": ["The DFT code calculated the crystal as relaxed in r²SCAN+rVV10, with no atom moved, in CAM-B3LYP, which has 19% exact exchange at short range and 65% at long range, with parameters fitted to molecules."], "values": {"band_gap_by_CAM-B3LYP_in_eV": 4.87}, "structure": {"cell": {"a": 4.237, "b": 15.836, "c": 11.044}, "sites": [["Cs", "4c", 0, 0.2563, 0.25], ["Y", "4a", 0, 0, 0], ["Hg", "4c", 0, 0.549, 0.25], ["Se", "4c", 0, 0.9401, 0.25], ["Se", "8f", 0, 0.3777, 0.5401]], "relaxed_in": "r²SCAN+rVV10", "starting_structure": "a measured one from the Crystallography Open Database"}, "notes_on_the_results": {"notes": ["Band gap (CAM-B3LYP): 4.87 eV, direct, at Γ. r²SCAN+rVV10's own gap is 1.84 eV, and direct."]}, "run_times": {"this_calculation": ["CAM-B3LYP single point (12 atoms, 24 k-points): 63 s on 16 vCPUs (AMD EPYC).", "The DFT code, double-range-separated hybrid single point with band energies (12 atoms, 24 k-points, bands at 2 k-points): 71 s on 16 vCPUs (AMD EPYC).", "Together these used 36 vCPU-minutes."]}}